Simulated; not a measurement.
{"formula": "Mg2CrB6", "space_group": "Pbam", "property": "magnetic ground state among collinear orders", "method": {"name": "r²SCAN", "program": "dft", "known_error": "On metals of V to Ni other than oxides and halides in our tests, it told rightly whether a magnet has a net moment or is an antiferromagnet in 82 of 96, made strong magnets' net moments 14% too large on average, and gave moments to 13 of 22 that have no magnetic order. Its competing phases and elements may have used any of our builds. Put on one zero, their energies agreed within 0.13 meV per atom in nine of ten, but about one magnetic run in fifty ended in another state."}, "notes": ["The moments are spins alone, and a site's is that within a sphere whose radius is about 0.4 of its atom's shortest bond.", "Plain r²SCAN's moments in the antiferromagnetic metals that we tested were about right where the measured ones are large, but 1 to 2 μB too high where those are about 2 μB or less. Plain r²SCAN also gives moments, small or large, to many metals that have no magnetic order."], "caution": "Some of these results are doubtful; see the notes after them.", "values": {"magnetic_order": "antiferromagnetic", "kind_of_order_is_decided_in_this_method": true, "net_moment_μB_per_formula_unit": 0.0, "site_moments_μB": {"Cr": [2.11, -2.11]}, "list_of_orders": [{"order": "the ground state's order (spins opposed in all of the Cr–Cr pairs at 3.38 Å, all at 4.70 Å and all at 4.72 Å)", "energy_meV_per_magnetic_atom": -110}, {"order": "spins opposed in all of the Cr–Cr pairs at 3.38 Å, none at 4.70 Å and all at 4.72 Å", "energy_meV_per_magnetic_atom": -95}, {"order": "spins opposed in all of the Cr–Cr pairs at 3.38 Å, half at 4.70 Å and all at 4.72 Å", "energy_meV_per_magnetic_atom": -86}, {"order": "spins opposed in all of the Cr–Cr pairs at 3.38 Å, all at 4.70 Å and none at 4.72 Å", "energy_meV_per_magnetic_atom": -84}, {"order": "parallel spins", "energy_meV_per_magnetic_atom": 0}]}, "structure": {"cell": {"a": 8.873, "b": 11.083, "c": 3.368}, "sites": [["Mg", "4g", 0.0552, 0.1277, 0], ["Mg", "4g", 0.1757, 0.4137, 0], ["Cr", "4g", 0.1425, 0.6807, 0], ["B", "4h", 0.0193, 0.2889, 0.5], ["B", "4h", 0.0544, 0.5651, 0.5], ["B", "4h", 0.0945, 0.9741, 0.5], ["B", "4h", 0.1297, 0.8186, 0.5], ["B", "4h", 0.204, 0.2385, 0.5], ["B", "4h", 0.2447, 0.0794, 0.5]], "relaxed_in": "r²SCAN", "starting_structure": "a calculated one from the Open Quantum Materials Database"}, "ground_state": {"method": "r²SCAN", "program": "dft", "energy_above_hull_meV_per_atom": 0}, "notes_on_the_results": {"notes": ["By their coarse meshes of k-points, the list's energies can be several meV off.", "Spins are opposed in all of the Cr–Cr pairs at 3.37 Å and in all at 4.70 Å.", "This is the lowest state found from 19 collinear starts. The list's distances and energies, per Cr, are from rougher runs with fewer k-points, on the structure relaxed from parallel spins. With the two compared states relaxed and with the full k-points, this state lies 111 meV per Cr below parallel spins. The list leaves out further states, from −77 up."]}}